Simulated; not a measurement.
{"formula": "Pd2Al", "space_group": "Pnma", "property": "optical response and colour of a metal", "method": {"name": "r²SCAN", "program": "dft", "known_error": "In our tests on 21 metals, its reflectance near 633 nm missed the measured one by 4 percentage points in the median, but by 19 to 28 in copper, TiN and AuAl₂, and in an earlier test by 38 in VN."}, "notes": ["The spectrum is that of independent particles, without local fields or spin–orbit coupling. The free electrons' damping isn't calculated, but taken as 0.1 eV. The transitions between bands are smeared by 0.1 eV, and their lifetimes, which would smooth peaks and dips, are left out.", "A reflectance is a flat surface's at normal incidence, and the colour is that of its mirror reflection in daylight. They and ε are means over polarisations. The film is free-standing and has that mean ε, and the sunlight is AM1.5G. The sphere is far smaller than the wavelength, and a value for a range is a mean over photon energy.", "The lowest plasmon is taken as the first energy at which ε₁ rises through zero with an ε₂ under 2, or under 5 if that zero is sharp. The strongest peak of energy loss can lie far higher. Over 8 eV ε₁ often grazes zero, so the plasmon can be many eV wide, and another zero could have counted. Its energy hasn't been tested against measurement."], "caution": "The crystal's structure or ground state is in some doubt; see the notes after the results.", "structure": {"cell": {"a": 5.422, "b": 4.067, "c": 7.801}, "sites": [["Pd", "4c", 0.0425, 0.25, 0.2114], ["Pd", "4c", 0.1647, 0.25, 0.5667], ["Al", "4c", 0.1949, 0.25, 0.895]], "relaxed_in": "r²SCAN", "starting_structure": "a calculated one from the Materials Project"}, "values": {"unscreened_plasma_energy_of_free_electrons_eV": 5.02, "least_unscreened_plasma_energy_over_polarisations_eV": 3.9, "polarisation_of_plasmon_and_onset": "along c", "lowest_plasmon_eV": 15.79, "interband_onset_eV": null, "reflectance_percent": {"450 nm": 51, "550 nm": 62, "633 nm": 64, "650 nm": 65}, "permittivity_at_633_nm": {"ε1": -9.5, "ε2": 17}, "interband_ε2": {"0.5 eV": 77, "0.75 eV": 43, "1 eV": 31, "1.25 eV": 33, "1.5 eV": 27, "2 eV": 16, "3 eV": 9.7, "5 eV": 5.9}, "plasmonic_quality_−ε1/ε2_at_633_nm": 0.55, "colour_CIELAB": {"L*": 82, "a*": 0, "b*": 9, "C*": 9}, "sunlight_absorbed_by_an_opaque_piece_percent": 35, "daylight_through_a_10_nm_film_percent": 30, "width_of_hyperbolic_range_eV": 0.0, "absorption_of_a_small_sphere_in_water_um2_per_um3": {"400 to 700 nm": 21, "700 to 1350 nm": 4.6}, "mean_interband_ε2_from_800_to_2500_nm": 39}, "ground_state": {"method": "r²SCAN", "program": "dft", "energy_above_hull_meV_per_atom": 0, "magnetic_order": "none"}, "notes_on_the_results": {"notes": ["The free electrons' plasma energy is 5.02 eV (3.9 along a, 5.2 along b and 5.8 along c). The plasmon is given for light polarised along c, where the crystal conducts best. That polarisation's ε₁ first rises through zero at 4.17 eV, but with an ε₂ of 5.0 that is too damped to count as a plasmon. With such a loss a zero counts only if its width is under a fifth of its energy, and this one's is 2.10 eV. The lowest zero that is sharp, or has little loss, is the plasmon at 15.79 eV.", "For light polarised along c, the ε₂ of the transitions between bands is already over 1 at 0.3 eV, the lowest energy that is looked at, so no onset is given. A clear window, in which it stays under 1 just above the plasmon, is looked for only where the plasmon lies under 5 eV.", "At 633 nm, depending on the polarisation, it reflects 65% along a, 60% along b and 67% along c, a contrast of 7 points.", "The absorption of a small sphere of it in water has no strong, clear peak between 0.5 and 5 eV, but rises to 63 μm² per μm³ by 5 eV. The sphere's plasmon needs ε₁ near −3.5 and a small ε₂.", "From 4.99 eV to 5.66 eV, ε₁ is negative for one polarisation and positive for another, and that is the widest of several such stretches. But to count as hyperbolic it has to be larger in size than ε₂ in both, and no such range is 0.05 eV wide. Within that stretch it comes nearest at 5.36 eV, where ε is 0.72 + 5.9i along a, −0.29 + 5.8i along b and 0.28 + 5.4i along c.", "The remaining notes are on the crystal's structure and ground state.", "Learned potentials relaxed some other structures of this formula and put them higher, and DFT didn't calculate them, so one may still be lower."]}, "run_times": {"this_property": ["r²SCAN single point with independent-particle optics (12 atoms, 336 k-points, 94 empty bands): 38 min on 4 vCPUs (AMD EPYC)."]}}